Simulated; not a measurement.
{"title": "Electromigration: the electrons' wind on dissolved Co as it jumps into a vacancy of Ru", "method": "Plane-wave PAW DFT, at 570 eV with a Fermi–Dirac smearing of 0.1 eV and no spin–orbit coupling, in a cell of 72 sites at the cold lattice. r²SCAN relaxed this named jump's ends, from shaken starts, and its path, by a nudged elastic band of five images, and searched its start and top for lower electronic states. Other routes through the crystal weren't searched here. On a spline through that band, and with no further relaxation, 17 images (half of them by symmetry) gave self-consistent Hamiltonians on 6×6×6 k-points, which the program projected on s, p and d orbitals on 2×2×2. The highest energy is that of a parabola through the top three. The wind is from our own script, and not from that program. It sets each Hamiltonian into the infinite crystal, solves for the scattered waves at the Fermi level (broadened by 0.06 eV) to all orders, fills them as a current would with one relaxation time for all, in both spins, and sums their work on the atom and its yielding neighbours. Between images it interpolates the Hamiltonians by a cubic, and takes more points of that wherever the force peaks. PBEsol and RPBE take the same path, scaled to each one's own volume of the crystal, and start from the same spin state. In r²SCAN, PBEsol and RPBE we ran the images again and followed the atom's d shell. A search for lower states, which alone had fewer k-points, gave a further start at the first image and the middle one. Wherever an orbital's filling changed by over 0.2 between two images, or the shell's moment by over 0.5 μB, each one's state started a run at the other, and images were added between them unless both states lasted. The lowest state found is taken at each place, to within 2 meV. Each state has its own cubic, and a switch runs along a straight line between two Hamiltonians. This is a jump in the bulk, whereas atoms in a thin line mostly move along its boundaries and faces.", "our tests": "From cells of 64 sites to ones of 108 or 125, r²SCAN's K changed by 1 to 11% for the own atoms of Al, Cu and Mo, by 9 µΩ·cm (over half of a value near zero) for Rh's, and by 40% for Ni in NiAl. From about 100 sites to twice as many, it changed by 7% for that jump and by 4% for one of Al in CuAl2. Twice as many images changed it by 2% or less for Mn in Cu and Nb in Al3Nb, by 3 and 12 µΩ·cm (17% and nearly all, of values near zero) for Ir in IrAl and Rh in RhSi, and by 6 to 48% for Co in Cu, Rh, Ir, W and Co2Si, whose electronic state seems to switch on the way. A band of 11 images changed it by at most 5% in five crooked jumps, and twice the broadening raised Mo's by 11%. On unrelaxed jumps in PBEsol, a rough second route through the program's own linear response gave the force at the top within about 15% in Cu and Al and 35% in Mo. The single relaxation time is untested, and matters most where electrons and holes nearly cancel.", "lab check": "This method missed its lab check. Against 14 firmly measured effective charges times resistivities, nearly all in noble or simple metals, the main method had the wrong sign in 1 (sodium, whose cold cell distorted), and erred by a factor of 1.7 on average, with a wrong sign counted as tenfold. Against 14 less certain ones it had the wrong sign in 4, and the factor was 3.3. In transition metals its sign was wrong in 3 of 4. Most measurements include the direct force, and laboratories differ severalfold. We found none for Ru, Mo, Rh, Ir, W or a compound.", "host": {"formula": "Ru", "structure": "hcp", "space group": "P6_3/mmc (194)", "a, b and c in r²SCAN, Å": [2.705, 2.705, 4.264]}, "jump": {"sites": "from the Ru site to another", "length, Å": 2.64, "in units of a, b and c": [0.33, 0.67, 0.5], "its path, in r²SCAN": "With its copies this jump leads through the whole crystal."}, "result": {"about": "K is the current's work over the whole jump, divided by the jump's length, the charge e and the current density. It's negative where the atom is pushed along the electrons' flow, towards the anode, and K over the metal's resistivity is the wind's part of this jump's effective charge Z*. The field's direct force isn't in it. An element's measured Z* combines all the jumps that carry it through the crystal, and a solute's also has the flow of vacancies around it.", "the wind's coefficient K, in µΩ·cm, for a current along the jump": {"r²SCAN": 145, "PBEsol": 92, "RPBE": 125}, "K with the Fermi level 0.05 eV lower and higher, in r²SCAN": [139, 151], "direction": "As calculated, with the current along the jump, the wind pushes it against the electrons' flow in each method, and their range is 44% of their mean. K's real sign may be the opposite, since this method often had the wrong sign against the few, uncertain measurements in transition metals. This record's doubts may reach the sign too.", "K for other currents, over the jump's length in their direction, in r²SCAN": {"along c": 148, "across c": 140}, "the size of its mean force at 10 MA/cm², in r²SCAN, eV/µm": 0.14, "the highest energy over the start, with no current, eV": {"r²SCAN": 1.4, "PBEsol": 1.83, "RPBE": 1.51}, "rates": {"about": "The common logarithm of (kT/h) exp(−E/kT), per second, for this jump once the vacancy is there, with the highest energy as E. The prefactor is assumed, so it may be a power of ten or two off. In our tests, larger cells changed such barriers by up to 7%, or by up to about 2.5 powers of ten at 105 °C.", "105 °C": {"r²SCAN": -5.8, "PBEsol": -11.5, "RPBE": -7.2}, "400 °C": {"r²SCAN": 2.7, "PBEsol": -0.6, "RPBE": 1.8}}}, "along the path, in r²SCAN": {"the atom's progress along the jump at each image, Å": [0.02, 0.18, 0.34, 0.49, 0.66, 0.82, 0.99, 1.15, 1.32, 1.49, 1.66, 1.82, 1.99, 2.15, 2.31, 2.46, 2.62], "energy at each image, eV": [0.0, 0.06, 0.22, 0.45, 0.72, 1.0, 1.24, 1.36, 1.4, 1.36, 1.24, 1.0, 0.72, 0.45, 0.22, 0.06, 0.0], "K in each stretch between images, µΩ·cm": [19, 63, 109, 143, 152, 131, 415, 133, 134, 414, 131, 152, 144, 109, 64, 19], "its nearest atoms in r²SCAN, Å": {"at the start": ["2 Ru at 2.61", "3 Ru at 2.64", "2 Ru at 2.65", "2 Ru at 2.69", "2 Ru at 2.71"], "at the top": ["4 Ru at 2.41"]}, "its moment at each image, μB": [1.7, 1.8, 1.8, 1.9, 2.0, 2.0, 2.1, 2.1, 2.1, 2.1, 2.1, 2.0, 2.0, 1.9, 1.8, 1.8, 1.7], "the whole defect's resistivity, µΩ·cm per at.%": {"by our script, with Ziman's formula, along the jump": {"at the start": 7.74, "at the middle image": 10.4}, "at the start, as a mean over directions": {"by that formula": 8.39, "by the program's own solver, in r²SCAN": 8.12}}}, "the states of the atom's d shell": {"our tests": "Our tests above were made without following the states. With that, about 30% more images changed r²SCAN's K by at most 2 µΩ·cm (4%) for Co in Cu, Rh, Ir and W. A state that no start or search reaches would still be missed.", "r²SCAN": {"self-consistent runs": 13, "switches in the path's first half": [{"the atom's progress, Å": 1.01, "made": "where the two states' energies cross or tie", "largest change in one orbital's filling (or 0.4 of that in the moment, if more)": 0.7, "its share of K, with its mirror image's, µΩ·cm": 39}]}, "PBEsol": {"self-consistent runs": 11, "switches in the path's first half": "none"}, "RPBE": {"self-consistent runs": 11, "switches in the path's first half": "none"}}, "doubts": ["Some of these results are doubtful; see the notes after them."], "series": ["The electrons' wind on dissolved Co in conductors for wiring", "The electrons' wind on atoms that jump 2.64 Å into a vacancy of Ru"], "structures, in r²SCAN": {"crystal": {"primitive vectors, Å": [[2.7045, 0.0, 0.0], [-1.3523, 2.3422, 0.0], [0.0, 0.0, 4.2635]], "atoms, Å": ["Ru 0 1.5615 1.0659", "Ru 1.3523 0.7807 3.1976"], "supercell, in primitive vectors": [[2, 4, 0], [-4, -2, 0], [0, 0, 3]]}, "the jump's two sites, Å": [[0.0, 1.5615, 1.0659], [0.0, 3.1229, 3.1976]], "the atom and its nearest at the start, from its first site": ["Co 0 0.013 0.02", "Ru -1.327 -0.754 2.127", "Ru 1.327 -0.754 2.127", "Ru 1.31 2.305 0.014", "Ru -1.31 2.305 0.015", "Ru 0 1.539 -2.136", "Ru -1.335 -0.778 -2.13", "Ru 1.335 -0.778 -2.13", "Ru -2.69 0.005 0.011", "Ru 2.69 0.005 0.011", "Ru 1.343 -2.338 -0.001", "Ru -1.344 -2.338 -0.001", "Ru 2.692 1.563 2.131", "Ru -2.692 1.563 2.131", "Ru 2.695 1.559 -2.113", "Ru -2.695 1.559 -2.113", "Ru 0 -3.125 2.133", "Ru 0 -3.127 -2.123", "Ru 0 0.04 4.262", "Ru 0 -0.002 -4.26"], "the atom and its nearest at the top, from its first site": ["Co 0 0.781 1.066", "Ru 1.386 2.402 -0.061", "Ru -1.386 -0.84 2.193", "Ru 1.386 -0.84 2.193", "Ru -1.386 2.402 -0.061", "Ru 2.658 1.548 2.124", "Ru -2.658 0.013 0.008", "Ru -2.658 1.548 2.124", "Ru 2.658 0.013 0.008", "Ru 0 0.023 4.253", "Ru 0 1.539 -2.121", "Ru 1.348 -2.336 -0.003", "Ru -1.348 3.898 2.134", "Ru 1.348 3.898 2.134", "Ru -1.348 -2.336 -0.003", "Ru 1.32 2.325 4.262", "Ru -1.32 2.325 4.262", "Ru -1.32 -0.763 -2.13", "Ru 1.32 -0.763 -2.13", "Ru 0 4.684 0.007", "Ru 0 -3.122 2.125"]}, "notes_on_the_results": {"doubts": ["In r²SCAN the atom's d shell abruptly changes its filling, so K is rough. The straight line between two Hamiltonians is an assumption, and these runs can't say whether a real atom has such states. ", "The functionals differ widely here. A magnetic defect's scattering depends on how near each puts its spin-split levels to the Fermi level, so the first one's value is no surer than the others'."]}, "run_times": ["r²SCAN relaxation of the perfect crystal (2 atoms): 9 s on 8 vCPUs (AMD EPYC).", "r²SCAN relaxations and nudged elastic band in the DFT code (71 atoms): 11,312 s on 16 vCPUs (AMD EPYC).", "r²SCAN single points along a jump, with their models in local orbitals, in the DFT code, in which at least one calculation stopped for want of memory (72 atoms): 703 s on 16 vCPUs (Intel Xeon).", "r²SCAN single points along a jump, with their models in local orbitals, in the DFT code (71 atoms): 13,303 s on 32 vCPUs (Intel Xeon).", "r²SCAN single points along a jump, with their models in local orbitals, in the DFT code (71 atoms): 804 s on one H100.", "PBEsol stresses of the perfect crystal, for its volume, in the DFT code (2 atoms): 14 s on 8 vCPUs (AMD EPYC).", "PBEsol single points along a jump, with their models in local orbitals, in the DFT code, in which at least one calculation stopped for want of memory (72 atoms): 416 s on 16 vCPUs (Intel Xeon).", "PBEsol single points along a jump, with their models in local orbitals, in the DFT code, 2 runs (71 atoms): 431 to 436 s each on one H100.", "RPBE stresses of the perfect crystal, for its volume, in the DFT code (2 atoms): 15 s on 8 vCPUs (AMD EPYC).", "RPBE single points along a jump, with their models in local orbitals, in the DFT code, in which at least one calculation stopped for want of memory (72 atoms): 815 s on 16 vCPUs (Intel Xeon).", "RPBE single points along a jump, with their models in local orbitals, in the DFT code, 2 runs (71 atoms): 331 to 473 s each on one H100.", "r²SCAN residual resistivity in the DFT code, in which at least one calculation stopped for want of memory: 189 s on 16 vCPUs (AMD EPYC).", "r²SCAN residual resistivity in the DFT code (71 atoms): 41 s on one H200."]}